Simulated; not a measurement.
{"formula": "K2NaAlP2", "space_group": "Ibam", "property": "vacancy", "of": {"defect": "Al vacancy", "charge": 0}, "method": {"name": "r²SCAN+rVV10 supercell, relaxed in a fixed cell", "program": "dft", "known_error": "In 25 pure metals the vacancy's energy was 0.3 eV from the measured one on average and up to 1.1 eV off, and five vacancies other than O's in compounds with a gap were 0.2 to 1.1 eV too low; no alloy or metallic compound was checked, and of magnetic compounds only two oxides, whose O vacancies were 0.3 and 0.9 eV too high."}, "notes": ["It is in a supercell of 60 atoms that repeats every 12.3 Å.", "In the compound the chemical potential of Al is at most its element's, and wherever it is lower, the vacancy costs less by as much.", "Only the neutral defect was calculated, though in a crystal with a gap a charged one may cost less.", "The remaining notes are on the crystal's structure and ground state.", "The gap in r²SCAN+rVV10 is typically 20 to 30% too narrow, by our tests."], "structure": {"cell": {"a": 6.558, "b": 14.485, "c": 6.253}, "sites": [["K", "8j", 0.2361, 0.1764, 0], ["Na", "4a", 0, 0, 0.25], ["Al", "4b", 0.5, 0, 0.25], ["P", "8j", 0.1989, 0.4079, 0]], "relaxed_in": "r²SCAN+rVV10", "starting_structure": "a calculated one from the Materials Project"}, "values": {"formation_energy_with_its_atom_put_in_its_element_eV": 4.71, "the_same_with_no_atom_moved_eV": 4.86, "element_as": "fcc Al (space group Fm-3m)", "change_of_net_moment_muB": 3.0}, "ground_state": {"method": "r²SCAN+rVV10", "program": "dft", "energy_above_hull_meV_per_atom": 0, "magnetic_order": "none"}, "notes_on_the_results": {"notes": ["Relaxing moves the nearest atoms: 4 P by 0.12 Å outwards.", "The crystal's gap in r²SCAN+rVV10 is 2.13 eV, and the vacancy leaves 3.0 empty states in it, about 0.4 eV above the valence band.", "A learned potential (PET-OMat) gave DFT its first guess. It also pushed the atoms around this vacancy to look for other minima, and the lowest that it reached in that way led DFT to a higher form. Four further starting structures for DFT had a new bond between two of the vacancy's anions, or one anion moved into the empty site. Those gave no clearly lower form. Also relaxed: the same site from a starting structure with bonded anions, 0.08 eV higher (its largest move is P's 0.69 Å and its shortest new contact is P–P at 2.40 Å); the same site from a pushed guess, 0.11 eV higher (its largest move is P's 0.95 Å and its shortest new contact is P–P at 2.22 Å); the same site from a starting structure with bonded anions, 0.18 eV higher (its largest move is P's 1.20 Å and its shortest new contact is P–P at 2.29 Å); the same site from a starting structure with an anion in the empty site, 0.24 eV higher."]}, "run_times": {"this_property": ["The learned potential PET-OMat, relaxations of a supercell with a vacancy (59 atoms, 1 defect position): 41 s on 16 vCPUs (AMD EPYC).", "r²SCAN+rVV10 relaxation in a fixed cell, 13 runs (4 k-points): from 9 s (60 atoms, 4 steps) to 2.3 min (59 atoms, spin-polarised, 7 steps) on 16 vCPUs, summing to 10 min.", "r²SCAN+rVV10 single point, 18 runs (59 atoms, spin-polarised): from 13 s (4 k-points) to 89 s (16 k-points) on 16 vCPUs, summing to 11 min.", "r²SCAN+rVV10 single point, 2 runs (12 atoms): 18 s (20 k-points) and 33 s (80 k-points) on 4 vCPUs (Intel Xeon).", "Together these used 5.9 vCPU-hours.", "Its runs, timed or not, include those on the perfect crystal, but not any shared ones behind its element's energy."]}}